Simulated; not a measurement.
{"material": "I4₁md NbP(101) on Imma BaAg₂(011)", "family": "joints between two conductors", "design": {"substrate": "BaAg2", "film": "NbP", "fit": 1}, "method": "One abrupt interface between two stoichiometric slabs in vacuum, at 0 K, with the film strained to the substrate. Each crystal was relaxed beforehand in r²SCAN+rVV10 in VASP. The learned potential PET-MAD ranked its faces and endings, and with D3 chose the arrangement, and but for a ferromagnet set the film's thinning and inner displacements and each slab's far face, which DFT holds as they are. r²SCAN+rVV10 in our DFT code (PAW, 480 eV, dipole correction) relaxed up to 6 Å on each side of the interface, and the same atoms of each slab alone, for up to three pairs of endings. The values are those of the pair with the highest work of separation less what its two cuts cost in the potential.", "check_against_measurements": {"summary": "The works were compared with published values for 30 pairs. The 6 pairs of solid elements, whose values rest on estimated surface energies, were 0.27 J/m² off (root mean square), but the 24 of a metal on a carbide, nitride or boride, mostly measured as liquid drops and then raised by 28% (the median by which the solid metals' calculated surface energies exceed their liquids' measured surface tensions), were 1.3 J/m² too high on average, and their differences hardly beat predicting none (1.15 against 1.26 J/m²). The work functions of 41 faces, nearly all of elements, were 0.31 eV off, and 0.11 eV too low on average. Works between other compounds, and the distance, are unchecked. About a fifth of the library was added after this comparison: most of its magnets, ordered alloys and semimetals, every crystal of over 24 atoms, and those with Pr, Nd or a noble gas.", "properties": {"work of separation": {"bar": "missed, with an error in a change of 1.18 J/m², against a bar of 0.45 and 1.44 for predicting no change", "least_change_taken_as_resolved": "1.45 J/m²"}, "contact potential": {"bar": "missed, with an error in a change of 0.41 eV, against a bar of 0.30 and 0.82 for predicting no change", "least_change_taken_as_resolved": "0.45 eV"}}}, "known_limit": "Where a line on other endings gives only their values, their warnings weren't printed. Such an ending may have a field, charge in its bands, next to no gap or rearranged atoms, as about half of those in a test of junctions did.", "warnings": ["Nothing tests whether the two crystals would react, or whether this interface could be grown. Other faces, endings or oxygen contents can give very different values."], "substrate": {"formula": "BaAg2", "space_group": "Imma", "lattice_lengths_A": [4.95, 7.989, 8.359], "face": "(011)", "cells_in_the_ending": 1, "outer_planes_before_relaxing": "BaAg, Ag at 1.1 Å, Ag at 2.3 Å", "bare_work_function_eV": 2.3}, "film": {"formula": "NbP", "space_group": "I4_1md", "lattice_lengths_A": [3.334, 3.334, 11.399], "face": "(101)", "cells_in_the_ending": 1, "outer_planes_before_relaxing": "P, P at 0.8 Å, Nb at 1.3 Å, Nb at 2.1 Å", "bare_work_function_eV": 5.56}, "fit": "6 cells of NbP(101) on 4 of BaAg₂(011), with [010] along [100], in 114.5 Å² and 144 atoms; the film is strained by −1.0% and −2.6% in the plane and +1.5% along its normal", "values": {"work_of_separation_J_per_m2": 2.03, "shortest_distance_across_A": 2.5, "contact_potential_eV": 3.26}, "standard_errors": {}, "definitions": {"work_of_separation_J_per_m2": "The energy to part the interface into two relaxed slabs, with the film still strained.", "shortest_distance_across_A": "The shortest distance between an atom of the substrate and one of the film.", "contact_potential_eV": "The film's work function less the substrate's, on the bare faces that join."}, "search": ["the learned potential PET-MAD, with D3's dispersion, relaxed 32 placings of 2 pairs of endings, and has a work of separation of 1.97 J/m² for this one", "BaAg₂ ends, before relaxing and in one cell of its face, in BaAg, Ag at 1.1 Å, Ag at 2.3 Å", "NbP ends, before relaxing and in one cell of its face, in P, P at 0.8 Å, Nb at 1.3 Å, Nb at 2.1 Å"], "other_endings": ["in the same DFT with NbP ending in P, Nb at 0.5 Å, Nb at 1.3 Å, P at 2.4 Å, which ranks 0.34 J/m² behind: contact potential +2.17 eV and work of separation 1.48 J/m²"], "bonding": "shortest distance across 2.50 Å (P–Ag, the film's atom first); contacts within 1.17 times their covalent radii and 0.7 Å of both atoms' shortest: P–Ag 7.0 per nm² at 2.50–2.90 Å, P–Ba 9.6 per nm² at 2.89–3.50 Å, Nb–Ag 0.9 per nm² at 3.16 Å, Nb–Ba 0.9 per nm² at 3.74 Å", "structure": {"cell_A": [[-9.899, 0.0, 0.0], [0.0, -11.563, 0.0], [0.0, 0.0, 35.84]], "symbols": "Ba Ag Ag Ag Ag Ba Ba Ag Ag Ag Ag Ba Ba Ag Ag Ag Ag Ba Ba Ag Ag Ag Ag Ba Ba Ag Ag Ag Ag Ba Ba Ag Ag Ag Ag Ba Ba Ag Ag Ag Ag Ba Ba Ag Ag Ag Ag Ba Nb Nb P P Nb Nb P P Nb Nb P P Nb Nb P P Nb Nb P P Nb Nb P P Nb Nb P P Nb Nb P P Nb Nb P P Nb Nb P P Nb Nb P P Nb Nb P P Nb Nb P P Nb Nb P P Nb Nb P P Nb Nb P P Nb Nb P P Nb Nb P P Nb Nb P P Nb Nb P P Nb Nb P P Nb Nb P P Nb Nb P P Nb Nb P P", "substrate_atoms": 48, "positions_from_the_learned_potential_A": [[-7.42, -3.6, 6.54], [-7.42, -0.11, 6.98], [-4.95, -1.22, 7.59], [-4.95, -3.75, 8.9], [-7.42, -4.8, 9.88], [-7.43, -1.36, 10.0], [-4.87, -3.84, 12.32], [-4.95, -0.34, 12.51], [-7.43, -1.48, 13.37], [-7.38, -4.15, 14.5], [-4.89, -5.22, 15.53], [-5.17, -1.8, 15.81], [-2.47, -3.6, 6.54], [-2.47, -0.11, 6.98], [-9.89, -1.22, 7.59], [-9.9, -3.75, 8.9], [-2.47, -4.8, 9.88], [-2.48, -1.36, 10.0], [-0.05, -3.83, 12.29], [-0.01, -0.35, 12.48], [-2.48, -1.4, 13.6], [-2.47, -3.98, 14.89], [-9.89, -5.18, 15.38], [-9.71, -1.77, 15.8], [-4.95, -9.38, 6.54], [-4.95, -5.89, 6.98], [-2.47, -7.0, 7.59], [-2.47, -9.53, 8.9], [-4.95, -10.58, 9.88], [-4.95, -7.14, 10.0], [-2.49, -9.65, 12.34], [-2.46, -6.16, 12.52], [-4.94, -7.25, 13.5], [-4.86, -9.87, 14.77], [-2.51, -11.09, 15.8], [-2.41, -7.65, 15.84], [-9.9, -9.38, 6.54], [-9.9, -5.89, 6.98], [-7.42, -7.0, 7.59], [-7.42, -9.53, 8.9], [-9.9, -10.58, 9.88], [-0.0, -7.14, 10.0], [-7.42, -9.59, 12.26], [-7.41, -6.17, 12.41], [-9.89, -7.28, 13.45], [-0.11, -9.92, 14.71], [-7.43, -10.88, 15.22], [-7.44, -7.49, 15.8], [-0.92, -0.21, 29.3], [-0.92, -8.36, 28.63], [-9.17, -10.23, 28.28], [-9.17, -7.18, 27.24], [-0.92, -10.65, 26.3], [-0.92, -7.54, 25.41], [-9.17, -9.35, 24.89], [-9.17, -6.17, 24.1], [-0.93, -9.69, 23.0], [-0.92, -6.57, 22.22], [-9.17, -8.36, 21.62], [-0.94, -11.04, 20.87], [-0.91, -8.8, 19.75], [-9.17, -11.45, 19.02], [-9.22, -7.44, 18.37], [-0.83, -10.12, 17.55], [-2.57, -5.99, 29.3], [-2.57, -2.58, 28.63], [-0.92, -4.45, 28.28], [-0.92, -1.4, 27.24], [-2.57, -4.87, 26.3], [-2.57, -1.76, 25.41], [-0.93, -3.57, 24.89], [-0.92, -0.39, 24.1], [-2.58, -3.91, 23.0], [-2.57, -0.79, 22.23], [-0.92, -2.59, 21.63], [-2.58, -5.26, 20.88], [-2.57, -3.03, 19.78], [-0.91, -5.63, 18.98], [-0.97, -1.65, 18.53], [-2.57, -4.33, 17.56], [-7.52, -0.21, 29.3], [-7.52, -8.36, 28.63], [-5.87, -10.23, 28.28], [-5.87, -7.18, 27.24], [-7.52, -10.65, 26.3], [-7.52, -7.54, 25.41], [-5.87, -9.35, 24.89], [-5.87, -6.17, 24.1], [-7.52, -9.69, 23.0], [-7.52, -6.56, 22.21], [-5.88, -8.37, 21.62], [-7.52, -11.01, 20.86], [-7.53, -8.76, 19.72], [-5.87, -11.44, 19.01], [-5.84, -7.44, 18.42], [-7.53, -10.15, 17.62], [-9.17, -5.99, 29.3], [-9.17, -2.58, 28.63], [-7.52, -4.45, 28.28], [-7.52, -1.4, 27.24], [-9.17, -4.87, 26.3], [-9.17, -1.76, 25.41], [-7.52, -3.57, 24.89], [-7.52, -0.39, 24.1], [-9.17, -3.91, 23.0], [-9.17, -0.78, 22.22], [-7.53, -2.58, 21.62], [-9.19, -5.23, 20.87], [-9.16, -2.99, 19.73], [-7.53, -5.68, 19.04], [-7.51, -1.65, 18.31], [-9.1, -4.37, 17.62], [-4.22, -0.21, 29.3], [-4.22, -8.36, 28.63], [-2.57, -10.23, 28.28], [-2.57, -7.18, 27.24], [-4.22, -10.65, 26.3], [-4.22, -7.54, 25.41], [-2.58, -9.35, 24.89], [-2.57, -6.17, 24.1], [-4.22, -9.69, 23.0], [-4.23, -6.57, 22.22], [-2.58, -8.37, 21.64], [-4.21, -11.04, 20.87], [-4.24, -8.81, 19.76], [-2.57, -11.4, 18.94], [-2.58, -7.39, 18.72], [-4.29, -10.12, 17.54], [-5.87, -5.99, 29.3], [-5.87, -2.58, 28.63], [-4.22, -4.45, 28.28], [-4.22, -1.4, 27.24], [-5.87, -4.87, 26.3], [-5.87, -1.76, 25.41], [-4.23, -3.57, 24.89], [-4.22, -0.39, 24.1], [-5.87, -3.91, 23.0], [-5.88, -0.78, 22.22], [-4.23, -2.59, 21.64], [-5.86, -5.24, 20.87], [-5.89, -3.0, 19.74], [-4.24, -5.63, 18.97], [-4.19, -1.64, 18.58], [-5.97, -4.36, 17.61]], "relaxed_positions_A": [[-7.42, -3.6, 6.54], [-7.42, -0.11, 6.98], [-4.95, -1.22, 7.59], [-4.95, -3.75, 8.9], [-7.42, -4.8, 9.88], [-7.43, -1.36, 10.0], [-4.9, -3.86, 12.34], [-4.96, -0.33, 12.54], [-7.42, -1.5, 13.42], [-7.39, -4.13, 14.59], [-4.89, -5.27, 15.57], [-5.06, -1.81, 15.83], [-2.47, -3.6, 6.54], [-2.47, -0.11, 6.98], [-9.89, -1.22, 7.59], [-9.9, -3.75, 8.9], [-2.47, -4.8, 9.88], [-2.48, -1.36, 10.0], [-0.03, -3.85, 12.33], [0.01, -0.34, 12.51], [-2.47, -1.39, 13.59], [-2.47, -4.05, 14.85], [-9.91, -5.24, 15.44], [-9.79, -1.77, 15.81], [-4.95, -9.38, 6.54], [-4.95, -5.89, 6.98], [-2.47, -7.0, 7.59], [-2.47, -9.53, 8.9], [-4.95, -10.58, 9.88], [-4.95, -7.14, 10.0], [-2.48, -9.64, 12.35], [-2.46, -6.11, 12.61], [-4.93, -7.24, 13.52], [-4.88, -9.89, 14.76], [-2.5, -11.09, 15.8], [-2.45, -7.7, 15.89], [-9.9, -9.38, 6.54], [-9.9, -5.89, 6.98], [-7.42, -7.0, 7.59], [-7.42, -9.53, 8.9], [-9.9, -10.58, 9.88], [-0.0, -7.14, 10.0], [-7.42, -9.61, 12.29], [-7.42, -6.15, 12.46], [-9.9, -7.27, 13.48], [-0.08, -9.91, 14.72], [-7.43, -10.96, 15.26], [-7.44, -7.49, 15.79], [-0.93, -0.21, 29.32], [-0.92, -8.36, 28.65], [-9.17, -10.23, 28.3], [-9.17, -7.17, 27.26], [-0.93, -10.65, 26.31], [-0.93, -7.54, 25.43], [-9.18, -9.35, 24.91], [-9.18, -6.16, 24.11], [-0.93, -9.69, 23.02], [-0.93, -6.57, 22.22], [-9.17, -8.36, 21.64], [-0.94, -11.01, 20.88], [-0.91, -8.79, 19.75], [-9.17, -11.4, 19.01], [-9.22, -7.41, 18.39], [-0.81, -10.07, 17.53], [-2.58, -5.99, 29.32], [-2.57, -2.58, 28.65], [-0.93, -4.45, 28.3], [-0.93, -1.39, 27.26], [-2.58, -4.86, 26.31], [-2.58, -1.76, 25.43], [-0.93, -3.57, 24.91], [-0.93, -0.38, 24.11], [-2.58, -3.91, 23.02], [-2.58, -0.79, 22.22], [-0.92, -2.58, 21.66], [-2.58, -5.24, 20.88], [-2.58, -3.02, 19.78], [-0.92, -5.58, 18.96], [-0.96, -1.62, 18.58], [-2.57, -4.25, 17.52], [-7.52, -0.21, 29.32], [-7.52, -8.36, 28.65], [-5.88, -10.23, 28.3], [-5.87, -7.17, 27.26], [-7.52, -10.65, 26.31], [-7.52, -7.54, 25.43], [-5.88, -9.35, 24.91], [-5.88, -6.16, 24.11], [-7.53, -9.69, 23.02], [-7.53, -6.56, 22.22], [-5.88, -8.36, 21.65], [-7.52, -10.99, 20.87], [-7.53, -8.75, 19.69], [-5.88, -11.39, 18.99], [-5.84, -7.41, 18.44], [-7.54, -10.11, 17.6], [-9.17, -5.99, 29.32], [-9.17, -2.58, 28.65], [-7.52, -4.45, 28.3], [-7.52, -1.39, 27.26], [-9.17, -4.86, 26.31], [-9.17, -1.76, 25.43], [-7.53, -3.57, 24.91], [-7.53, -0.38, 24.11], [-9.18, -3.91, 23.02], [-9.18, -0.78, 22.22], [-7.53, -2.57, 21.65], [-9.19, -5.21, 20.87], [-9.16, -2.98, 19.72], [-7.53, -5.64, 19.04], [-7.52, -1.63, 18.31], [-9.08, -4.31, 17.61], [-4.23, -0.21, 29.32], [-4.22, -8.36, 28.65], [-2.58, -10.23, 28.3], [-2.57, -7.17, 27.26], [-4.23, -10.65, 26.31], [-4.23, -7.54, 25.43], [-2.58, -9.35, 24.91], [-2.58, -6.16, 24.11], [-4.23, -9.69, 23.02], [-4.23, -6.57, 22.22], [-2.58, -8.37, 21.66], [-4.22, -11.02, 20.88], [-4.24, -8.8, 19.76], [-2.57, -11.36, 18.95], [-2.58, -7.36, 18.76], [-4.31, -10.07, 17.52], [-5.87, -5.99, 29.32], [-5.87, -2.58, 28.65], [-4.23, -4.45, 28.3], [-4.22, -1.39, 27.26], [-5.88, -4.86, 26.31], [-5.87, -1.76, 25.43], [-4.23, -3.57, 24.91], [-4.23, -0.38, 24.11], [-5.88, -3.91, 23.02], [-5.87, -0.78, 22.22], [-4.23, -2.58, 21.66], [-5.86, -5.22, 20.88], [-5.9, -2.98, 19.74], [-4.24, -5.57, 18.95], [-4.2, -1.61, 18.64], [-6.0, -4.3, 17.6]], "largest_force_eV_per_A": 0.028}, "run_times": ["structure search with the learned potential PET-MAD and D3 (144 atoms): 183 s on 16 vCPUs (AMD EPYC).", "r²SCAN+rVV10 relaxation of a slab in our DFT code, 2 runs (48 to 144 atoms): 79 to 1,559 s each on 16 vCPUs (AMD EPYC, Intel Xeon).", "r²SCAN+rVV10 single point of a slab in our DFT code (144 atoms): 760 s on 60 vCPUs (Intel Xeon).", "r²SCAN+rVV10 single point of a slab in our DFT code (48 atoms): 235 s on 16 vCPUs (AMD EPYC).", "r²SCAN+rVV10 relaxation of a slab in our DFT code, 3 runs (96 to 144 atoms): 50 to 369 s each on 16 vCPUs (AMD EPYC).", "r²SCAN+rVV10 single point of a slab in our DFT code, 2 runs (96 atoms): 46 to 110 s each on 16 vCPUs (AMD EPYC).", "r²SCAN+rVV10 single point of a slab in our DFT code (144 atoms): 214 s on 60 vCPUs (Intel Xeon)."]}